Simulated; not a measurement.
{"formula": "BaFeMo2O8", "space_group": "C2/m", "property": "refractive index and optical absorption", "method": {"name": "r²SCAN+U by independent particles, moved to HSE06's gap, without excitons, local fields, phonons or spin–orbit coupling", "program": "dft", "known_error": "We have no test on magnets, and in our tests on 54 other crystals with direct gaps over 1.2 eV, it missed the refractive index measured below the gap by 3% on average."}, "notes": ["Those differ slightly, which adds to the error of any difference between the runs, and can by itself fail a check.", "In a magnet one shift for all transitions is crude, and those within an ion's own shell, which colour many such crystals, are missing.", "The onsets share the error of HSE06's gap. In our tests on 44 magnetic insulators of 3d metals, HSE06 missed the measured gap, mostly an edge of absorption, by 0.7 eV on average, and was usually too wide.", "The remaining notes are on the crystal's structure and ground state.", "In our tests on oxides, the gap in r²SCAN with a U missed measured ones by 0.5 eV on average, and was about as often too wide as too narrow.", "r²SCAN+U can choose the wrong magnetic order, or give one to a crystal that really has none.", "With a U, an order of the d orbitals can distort a crystal far more than it really does."], "caution": "The crystal's structure or ground state is in some doubt; see the notes after the results.", "structure": {"cell": {"a": 9.983, "b": 5.801, "c": 7.087, "beta": 90.79}, "sites": [["Ba", "2a", 0, 0, 0], ["Fe", "2c", 0, 0, 0.5], ["Mo", "4i", 0.335, 0, 0.2441], ["O", "4i", 0.1667, 0, 0.3184], ["O", "4i", 0.3312, 0, 0.9972], ["O", "8j", 0.0792, 0.2464, 0.6833]], "relaxed_in": "r²SCAN+U (U = 2.5 eV on Fe and 2.7 eV on Mo)", "starting_structure": "a calculated one from the Alexandria database"}, "values": {"refractive_index_at_long_wavelengths": 1.97, "electronic_permittivity": 3.9, "refractive_index_at_589_nm": 2.07, "refractive_index_at_589_nm_by_polarisation": {"at 13° from c": 2.04, "along b": 2.06, "at 13° from a": 2.1}, "birefringence_at_long_wavelengths": 0.031, "birefringence_at_589_nm": 0.064, "abbe_number": null, "onset_of_direct_absorption_at_1_per_μm_eV": 2.5, "onset_above_band_gap_eV": 0.13, "onset_of_direct_absorption_at_10_per_μm_eV": 2.95, "direct_absorption_at_589_nm_per_μm": 0, "efficiency_of_an_ideal_solar_cell_0.5_μm_thick_by_direct_absorption_percent": 10.4}, "ground_state": {"method": "r²SCAN+U", "program": "dft", "energy_above_hull_meV_per_atom": 39, "magnetic_order": "ferromagnetic", "kind_of_order_is_decided_in_this_method": false}, "notes_on_the_results": {"notes": ["Every transition is moved up by 0.42 eV, which makes the least direct gap 2.39 eV, as in HSE06. That is also its band gap, to within 0.02 eV.", "The transition across r²SCAN+U's least direct gap, at Γ, is forbidden or nearly so: its Kane energy 2|p|²/m is under 0.01 eV. The first transition at that point whose mean Kane energy is 1 eV or more lies 2.59 eV higher.", "Some polarisation reaches 1 per μm at 2.48 eV, and at 2.57 eV all of them do, a spread of 0.09 eV. The first polarisation lies at 9° from a and the last at 18° from c, 82° apart.", "Up to 9 eV, the mean ε₂, smoothed, has peaks of 1.1 at 3.0 eV, 1.5 at 4.6 eV, 5.8 at 5.7 eV and 4.1 at 7.9 eV.", "The mean index rises by 0.1500 from 656 to 486 nm, for an Abbe number of 7.1, which doesn't count, since the crystal absorbs at or near those wavelengths.", "Sunlight (AM1.5G) offers 7.9 mA/cm² above the band gap of 2.37 eV, of which a film 500 nm thick on a mirror, with no reflection at its front, absorbs 5.5. With only the radiative loss of a perfect absorber with that gap, a film's efficiency would be 10.4%.", "The remaining notes are on the crystal's structure and ground state.", "The crystal's relaxation began in space group P-3m1 with 12 atoms in the primitive cell, and didn't keep that symmetry.", "The magnetic order is undecided, since the lowest states are too close to rank with confidence.", "The gap depends on the order: in r²SCAN+U and on the same k-points, another state, with opposed spins and no net moment, has a gap that is 0.16 eV wider."]}, "run_times": {"this_property": ["HSE06 single point with band energies (12 atoms, 36 k-points, bands at 3 k-points, spin-polarised): 57 s on 16 vCPUs (AMD EPYC).", "PBEsol+U single point, 2 runs (12 atoms, 18 k-points, spin-polarised): 10 s each on 4 vCPUs (AMD EPYC).", "PBEsol+U search for the lowest filling of the orbitals (12 atoms, 18 k-points, spin-polarised, light settings): 44 s on 4 vCPUs (AMD EPYC).", "HSE06 single point with band energies (12 atoms, 36 k-points, bands at 3 k-points, spin-polarised): 3.1 min on 16 vCPUs (AMD EPYC).", "r²SCAN+U single point with independent-particle optics, 2 runs (12 atoms, 192 k-points, spin-polarised): 37 s (1 k-point for the optics, 39 empty bands) and 5.4 min (62 empty bands) on 16 vCPUs (AMD EPYC).", "Together these used 2.8 vCPU-hours."]}}